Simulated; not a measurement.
{"formula": "CaSc2HfO6", "space_group": "R3", "property": "band gap", "method": {"name": "HSE06, without phonons or spin–orbit coupling, but for the values that name the coupling", "program": "dft"}, "notes": ["HSE06's band edges were sought on its k-mesh, at points where the ground state's bands lie at or near their edges, and where its own levels pointed to a narrower gap. So a place that symmetry doesn't fix is usually taken from those bands, and is only rough.", "The change that spin–orbit coupling makes to the gap is from HSE06 made self-consistent with it.", "Coordinates of k are in the reciprocal axes of the conventional cell."], "structure": {"cell": {"a": 5.46, "c": 14.464}, "sites": [["Ca", "3a", 0, 0, 0], ["Sc", "3a", 0, 0, 0.2195], ["Sc", "3a", 0, 0, 0.7226], ["Hf", "3a", 0, 0, 0.5134], ["O", "9b", 0.02, 0.3501, 0.7888], ["O", "9b", 0.0764, 0.712, 0.2829]], "relaxed_in": "r²SCAN", "starting_structure": "a calculated one from the Alexandria database"}, "values": {"band_gap_eV": 6.34, "gap_type": "indirect", "valence_top_at": "zone-boundary point k = (0.5, 0, 0.5)", "conduction_bottom_at": "near k = (0.19, 0.36, 0)", "least_direct_gap_eV": 6.41, "least_direct_gap_at": "near k = (0.5, −0.08, 0.33)", "band_gap_with_spin_orbit_eV": 6.31, "least_direct_gap_with_spin_orbit_eV": 6.39}, "ground_state": {"method": "r²SCAN", "program": "dft", "energy_above_hull_meV_per_atom": 49, "band_gap_eV": 5.07, "band_gap_with_spin_orbit_eV": 5.04, "magnetic_order": "none"}, "notes_on_the_results": {"on_the_method": {"known_error": "In our tests on 19 crystals other than halides to which it gave over 6 eV, HSE06 missed the measured gap, mostly an edge of absorption, by 0.65 eV on average, and was usually too narrow."}}, "run_times": {"this_property": ["HSE06 single point with band energies, 2 runs (10 atoms): 15 s (3×3×3 k-mesh, bands at 3 k-points) and 21 s (50 k-points, bands at 4 k-points) on 16 vCPUs (AMD EPYC).", "HSE06+SOC single point with band energies (10 atoms, 3×3×3 k-mesh, bands at 3 k-points): 89 s on 16 vCPUs (AMD EPYC).", "Together these used 33 vCPU-minutes."]}}